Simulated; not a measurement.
{"material": "amorphous SiO₂/largely crystalline HfO₂ with an oxide layer of 75% V and 25% Tc", "family": "dipole layers between amorphous silica and largely crystalline hafnia", "design": {"dopant": "Tc", "codopant": "V", "share": 75}, "added_cations_1e14_per_cm2": {"Tc": 1.81, "V": 5.44}, "method": "Learned potentials made this structure. NEP89 quenched the two films, and PET-MAD relaxed them, and then, with every mass set to 25 u, melted the middle of the stack at 5000 K, held it at 3200 K for 4.5 ps, cooled it to 1400 K in 9 ps and then to 100 K, and relaxed it. r²SCAN at 500 eV (PAW, Γ point, dipole correction) then relaxed it for up to 12 steps, towards 0.12 eV/Å. Atoms tagged 0 stayed where the potentials put them, and those tagged 2 moved as one body. The undoped stacks' and crystalline oxides' values were calculated beforehand in the DFT code, with the same PAW files. A threshold shift is the vacuum step of a blank, which is the same stack with a layer of HfO₂, less this stack's. In trials with Tc alone, no chain of bonds joined the silica to the hafnia in 8 of 11 cells. The shift of such a cell is that of two separate faces with the oxide between them, and not of a bonded gate stack.", "check_against_measurements": "This method missed its check: for six elements, differences between mean shifts were 0.32 V off, where 0.25 was allowed and predicting no change gives 0.44. That supports a large change's direction, and not its size. The other quantities are unchecked. No measured shift was compared for Tc. No measured shift was compared for V.", "limits": "There is no silicon channel, gate metal or fixed charge, and the layer was put at the interface by hand. The potentials have no explicit long-range electrostatics. PET-MAD's energies favour large dipoles more than r²SCAN's do, so it probably exaggerates differences between layers. The slab's free faces can set its gap. The melt's height is fixed by an assumed volume for each oxide, which the added thickness mostly repeats.", "note": "This is one small glass. Its step scatters from glass to glass by 0.6 to 1.2 V, depending on the layer, so only the mean of many is a prediction. A state's shares are as the DFT code divides it among the atoms, and another division would give other shares.", "zero_of_the_shifts": "The blank only adds HfO₂ to HfO₂, which should shift nothing, yet its vacuum step lies 0.26 ± 0.05 V from that of the stack with no layer, for an unknown cause. So the zero of these shifts is unsure by about that much, and those from the blank were mostly more negative than the measured ones. This layer's mean shift is negative from the blank and positive from the stack with no layer, so the calculation doesn't show which way it moves a threshold.", "left_out_of_the_mean_because": "the gap was under 0.2 eV", "r2SCAN": {"vacuum_step_hafnia_less_silica_eV": -1.851, "slab_gap_eV": 0.016, "highest_filled_state_shares": {"Si": 0.04, "O": 0.96, "Hf": 0.0, "V": 0.0, "Tc": 0.0}, "lowest_empty_state_shares": {"Si": 0.0, "O": 0.42, "Hf": 0.01, "V": 0.07, "Tc": 0.5}, "threshold_shift_V": -0.066, "largest_force_left_eV_per_angstrom": 0.916, "dopants": {"Tc": {"effective_coordination_number": 4.11, "oxygen_bond_angstrom": 1.762, "share_of_its_oxygens_on_Si": 0.0, "share_of_its_oxygens_on_Hf": 0.44}, "V": {"effective_coordination_number": 3.69, "oxygen_bond_angstrom": 1.715, "share_of_its_oxygens_on_Si": 0.39, "share_of_its_oxygens_on_Hf": 0.3}}, "Si_O_Si_bridges": 42, "oxygens_on_one_Si": 12, "O_O_bonds": 0}, "structure_from_the_learned_potentials": {"cell_angstrom": [10.5, 10.5, 30.0], "elements": "Si Si O O Si O Si O O O O O Si O O O Si O O O O Si O O Si O O O O O Si O O O O O O Si O O Si O O O Si O O O O O O Si O Si O O O Si O Si Si O Si Si Si Si Si O Si O Si O O O O Hf O Hf O O Hf O O Hf Hf Hf O Hf Hf O Hf O O O O O O O O Hf Hf O O O Hf Hf O Hf O O O O O Hf O O Hf Hf O O O Hf O O O O O Hf O O O Hf Hf O O O O Hf Hf Hf O O O O V O O O O O O O O O O O O O V O V O O O Tc O V O V V O O O Tc", "tags": "111011001010100101001111001110011000111011100111001000000111101000000110222122221111121121111222212122212212221121122211112111211122212211212121111111111111111111111111111111", "positions_angstrom": [[8.972, 8.682, 10.928], [10.489, 5.37, 14.485], [9.507, 7.938, 9.614], [8.092, 8.083, 7.49], [0.236, 2.836, 8.841], [7.831, 7.651, 11.529], [3.524, 4.917, 7.515], [3.116, 3.634, 6.571], [1.785, 10.13, 10.411], [4.098, 6.416, 5.024], [3.189, 2.901, 10.818], [0.769, 2.7, 5.594], [1.023, 10.085, 11.871], [2.774, 8.664, 5.993], [2.64, 6.227, 7.156], [7.647, 1.72, 9.394], [5.498, 5.743, 5.656], [0.919, 4.026, 9.805], [1.29, 6.825, 5.068], [4.812, 10.078, 5.587], [3.529, 8.278, 10.114], [2.492, 4.278, 10.229], [0.707, 4.996, 15.874], [4.205, 0.42, 10.519], [6.309, 0.128, 5.782], [5.06, 5.32, 7.162], [5.56, 1.987, 15.062], [3.702, 1.719, 13.396], [3.494, 4.506, 9.012], [6.863, 2.955, 7.225], [2.055, 2.389, 6.55], [5.135, 2.131, 8.913], [2.698, 5.736, 10.958], [10.346, 6.828, 7.409], [1.585, 2.335, 8.109], [8.13, 5.674, 8.503], [0.632, 1.096, 12.424], [7.053, 3.355, 11.902], [5.744, 2.546, 11.388], [6.619, 6.899, 5.6], [8.689, 1.317, 10.511], [10.123, 1.735, 9.871], [1.851, 10.002, 16.838], [3.594, 10.123, 8.023], [2.75, 7.057, 5.762], [7.277, 4.877, 11.313], [5.352, 6.68, 10.961], [8.905, 5.736, 14.723], [6.418, 1.572, 5.022], [9.166, 7.465, 5.168], [8.336, 2.345, 11.746], [3.431, 10.082, 6.416], [10.021, 4.987, 5.657], [7.791, 7.989, 5.882], [2.642, 0.963, 6.052], [6.151, 4.342, 5.048], [6.517, 0.387, 7.367], [3.762, 6.992, 11.121], [8.431, 10.233, 10.764], [3.272, 9.854, 9.69], [4.54, 2.028, 10.417], [9.66, 3.036, 7.578], [6.776, 6.407, 11.702], [9.029, 7.041, 8.329], [10.364, 6.546, 5.798], [6.956, 3.012, 5.592], [6.589, 1.735, 8.252], [8.534, 3.008, 5.195], [9.867, 3.431, 6.003], [0.085, 4.082, 13.448], [7.824, 6.252, 15.834], [7.341, 9.453, 5.329], [6.016, 7.386, 24.971], [8.408, 9.135, 22.964], [3.208, 0.386, 24.919], [0.752, 3.914, 17.551], [5.687, 2.136, 23.16], [9.825, 0.382, 23.45], [6.015, 0.386, 24.972], [3.158, 9.137, 22.962], [9.477, 9.13, 20.421], [3.74, 1.937, 19.519], [5.522, 3.404, 17.628], [2.357, 2.318, 20.913], [8.53, 2.193, 20.772], [7.159, 9.135, 24.549], [1.882, 6.952, 20.601], [5.431, 3.071, 19.722], [4.574, 7.386, 23.445], [1.981, 0.371, 21.221], [2.604, 9.033, 20.84], [0.233, 5.288, 18.826], [5.588, 8.634, 18.967], [5.687, 5.635, 23.159], [3.158, 2.137, 22.962], [0.766, 0.383, 24.975], [3.158, 5.639, 22.963], [6.139, 10.15, 16.177], [8.456, 3.887, 24.924], [0.254, 5.564, 20.723], [1.911, 5.633, 24.55], [6.015, 3.887, 24.973], [0.436, 9.134, 23.162], [6.604, 1.788, 20.776], [7.161, 5.635, 24.55], [1.911, 2.134, 24.55], [5.778, 0.805, 18.544], [7.16, 2.135, 24.55], [0.766, 3.884, 24.978], [3.206, 3.886, 24.918], [7.511, 3.657, 19.412], [4.256, 7.506, 21.323], [8.408, 2.137, 22.965], [7.484, 3.959, 17.49], [9.181, 10.281, 16.49], [3.208, 7.386, 24.921], [9.823, 7.384, 23.45], [4.575, 3.887, 23.446], [1.24, 2.307, 19.248], [9.671, 3.838, 21.294], [10.493, 7.905, 16.875], [3.503, 5.722, 20.837], [0.436, 5.634, 23.163], [9.593, 0.47, 21.303], [0.585, 1.655, 17.065], [8.59, 8.673, 18.611], [0.435, 2.134, 23.165], [2.404, 0.99, 18.03], [4.414, 3.805, 21.35], [6.45, 6.334, 13.333], [0.767, 7.384, 24.975], [1.912, 9.132, 24.549], [9.824, 3.883, 23.451], [3.095, 6.719, 17.572], [8.457, 7.386, 24.924], [8.457, 0.384, 24.922], [7.84, 7.881, 15.866], [4.103, 5.049, 17.271], [4.575, 0.387, 23.447], [1.859, 8.325, 17.731], [5.686, 9.137, 23.159], [9.089, 1.227, 18.856], [8.408, 5.638, 22.965], [9.348, 3.295, 17.138], [0.369, 2.327, 13.746], [1.872, 4.359, 20.984], [9.698, 1.83, 14.702], [0.732, 8.971, 19.502], [4.15, 4.179, 15.199], [8.261, 5.781, 17.319], [4.55, 4.677, 12.814], [6.841, 3.66, 13.521], [3.104, 9.624, 18.958], [2.596, 7.928, 15.251], [4.633, 5.118, 19.232], [9.753, 7.346, 21.274], [6.349, 5.444, 15.811], [10.288, 9.009, 11.836], [9.381, 1.432, 17.225], [1.878, 9.449, 13.121], [5.649, 4.862, 13.942], [7.527, 1.889, 16.77], [0.761, 6.635, 13.748], [4.624, 10.264, 21.069], [5.828, 10.052, 19.803], [3.793, 1.348, 16.503], [5.904, 1.162, 16.546], [3.461, 7.367, 12.7], [2.108, 7.811, 13.733], [8.997, 8.645, 16.971], [1.765, 2.461, 14.821], [7.354, 9.757, 20.528], [2.733, 3.71, 17.449], [3.69, 2.385, 14.901]]}, "structure_after_r2SCAN": {"cell_angstrom": [10.5, 10.5, 30.0], "elements": "Si Si O O Si O Si O O O O O Si O O O Si O O O O Si O O Si O O O O O Si O O O O O O Si O O Si O O O Si O O O O O O Si O Si O O O Si O Si Si O Si Si Si Si Si O Si O Si O O O O Hf O Hf O O Hf O O Hf Hf Hf O Hf Hf O Hf O O O O O O O O Hf Hf O O O Hf Hf O Hf O O O O O Hf O O Hf Hf O O O Hf O O O O O Hf O O O Hf Hf O O O O Hf Hf Hf O O O O V O O O O O O O O O O O O O V O V O O O Tc O V O V V O O O Tc", "tags": "111011001010100101001111001110011000111011100111001000000111101000000110222122221111121121111222212122212212221121122211112111211122212211212121111111111111111111111111111111", "positions_angstrom": [[9.034, 8.598, 10.903], [10.934, 4.883, 14.5], [9.595, 7.904, 9.582], [8.092, 8.083, 7.49], [0.239, 2.822, 8.842], [7.905, 7.529, 11.434], [3.524, 4.917, 7.515], [3.116, 3.634, 6.571], [1.89, 9.774, 10.434], [4.098, 6.416, 5.024], [3.206, 2.867, 10.83], [0.769, 2.7, 5.594], [1.188, 9.742, 11.912], [2.774, 8.664, 5.993], [2.64, 6.227, 7.156], [7.662, 1.668, 9.381], [5.498, 5.743, 5.656], [0.925, 4.003, 9.825], [1.29, 6.825, 5.068], [4.812, 10.078, 5.587], [3.797, 8.175, 10.017], [2.509, 4.238, 10.227], [1.334, 4.638, 15.811], [4.192, 0.375, 10.511], [6.309, 0.128, 5.782], [5.06, 5.32, 7.162], [6.392, 1.426, 15.124], [4.491, 1.044, 13.513], [3.494, 4.469, 9.0], [6.863, 2.955, 7.225], [2.055, 2.389, 6.55], [5.135, 2.107, 8.909], [2.788, 5.695, 10.953], [10.346, 6.828, 7.409], [1.585, 2.335, 8.109], [8.13, 5.674, 8.503], [1.085, 0.81, 12.441], [7.116, 3.204, 11.844], [5.745, 2.486, 11.378], [6.619, 6.899, 5.6], [8.728, 1.218, 10.461], [10.158, 1.677, 9.848], [2.562, 9.266, 17.017], [3.594, 10.123, 8.023], [2.75, 7.057, 5.762], [7.427, 4.69, 11.225], [5.494, 6.419, 10.866], [9.342, 5.138, 14.853], [6.418, 1.572, 5.022], [9.166, 7.465, 5.168], [8.36, 2.159, 11.742], [3.431, 10.082, 6.416], [10.021, 4.987, 5.657], [7.791, 7.989, 5.882], [2.642, 0.963, 6.052], [6.151, 4.342, 5.048], [6.517, 0.387, 7.367], [3.947, 6.878, 11.024], [8.498, 10.134, 10.702], [3.37, 9.734, 9.663], [4.538, 1.979, 10.406], [9.66, 3.036, 7.578], [6.932, 6.223, 11.593], [9.029, 7.041, 8.329], [10.364, 6.546, 5.798], [6.956, 3.012, 5.592], [6.589, 1.735, 8.252], [8.534, 3.008, 5.195], [9.867, 3.431, 6.003], [0.552, 3.494, 13.607], [8.257, 5.666, 15.97], [7.341, 9.453, 5.329], [7.002, 6.462, 25.071], [9.394, 8.211, 23.064], [4.194, -0.539, 25.018], [1.617, 3.401, 17.308], [6.673, 1.212, 23.26], [10.811, -0.542, 23.549], [7.001, -0.538, 25.071], [4.145, 8.213, 23.062], [10.379, 8.2, 20.623], [4.635, 1.106, 19.622], [6.472, 2.6, 17.719], [3.256, 1.34, 21.078], [9.467, 1.304, 20.885], [8.146, 8.211, 24.648], [2.808, 5.998, 20.641], [6.329, 2.216, 19.822], [5.56, 6.462, 23.544], [2.97, -0.61, 21.501], [3.554, 8.118, 20.964], [1.006, 4.386, 18.86], [6.488, 7.804, 19.1], [6.673, 4.711, 23.259], [4.144, 1.213, 23.062], [1.752, -0.542, 25.074], [4.144, 4.715, 23.062], [6.945, 9.514, 16.052], [9.442, 2.963, 25.023], [1.191, 4.624, 20.776], [2.897, 4.709, 24.649], [7.001, 2.963, 25.073], [1.422, 8.21, 23.261], [7.517, 0.829, 20.752], [8.147, 4.711, 24.65], [2.897, 1.209, 24.649], [6.688, -0.083, 18.533], [8.146, 1.211, 24.65], [1.752, 2.96, 25.077], [4.192, 2.962, 25.017], [8.405, 2.861, 19.664], [5.175, 6.598, 21.415], [9.394, 1.213, 23.065], [8.446, 3.083, 17.751], [10.168, 9.598, 16.646], [4.194, 6.462, 25.02], [10.81, 6.459, 23.55], [5.561, 2.963, 23.545], [2.11, 0.969, 19.558], [10.641, 2.907, 21.389], [11.276, 7.113, 17.028], [4.424, 4.81, 20.948], [1.422, 4.71, 23.262], [10.515, -0.42, 21.365], [1.578, 1.181, 17.187], [9.5, 7.955, 18.774], [1.421, 1.21, 23.264], [3.272, 0.184, 18.189], [5.422, 2.94, 21.456], [6.731, 6.144, 13.232], [1.754, 6.459, 25.074], [2.898, 8.208, 24.648], [10.81, 2.959, 23.55], [3.928, 6.003, 17.537], [9.443, 6.462, 25.024], [9.443, -0.54, 25.022], [8.562, 7.246, 16.183], [5.026, 4.389, 17.369], [5.561, -0.537, 23.546], [2.673, 7.572, 17.882], [6.672, 8.212, 23.258], [10.019, 0.709, 18.823], [9.394, 4.714, 23.064], [10.22, 2.673, 16.951], [1.092, 1.821, 13.896], [2.811, 3.4, 21.027], [10.588, 1.111, 14.93], [1.617, 8.051, 19.682], [4.867, 3.5, 15.331], [8.508, 4.951, 17.379], [4.545, 4.761, 13.209], [6.91, 3.507, 13.449], [3.959, 8.778, 19.066], [2.977, 7.398, 15.163], [5.526, 4.311, 19.315], [10.708, 6.383, 21.386], [6.65, 5.296, 15.782], [10.307, 8.888, 11.871], [10.384, 0.794, 17.189], [1.916, 9.01, 13.191], [5.906, 4.803, 14.02], [8.416, 1.111, 16.823], [1.081, 6.144, 13.659], [5.575, 9.403, 21.141], [6.796, 9.231, 19.894], [4.61, 0.662, 16.552], [6.792, 0.472, 16.604], [3.766, 7.291, 12.6], [2.395, 7.379, 13.685], [9.86, 7.962, 17.131], [2.568, 1.982, 14.844], [8.271, 8.875, 20.692], [3.551, 3.123, 17.568], [4.556, 1.725, 15.022]]}, "run_times": ["melt and quench of 2 cells with the learned potential PET-MAD, 64 runs (174 atoms): 2,580 to 5,944 s each on 4 vCPUs (AMD EPYC, Intel Xeon).", "r²SCAN relaxation, 127 runs (174 atoms): 127 to 1,290 s each on 16 vCPUs (AMD EPYC, Intel Xeon).", "HSE06 single point, 4 runs (174 atoms): 1,443 to 2,003 s each on 16 vCPUs (Intel Xeon)."]}